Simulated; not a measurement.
{"subject": "A step of wet etching: the Si–Ge bond of SiF₃–Ge(SiH₃)₃, attacked in water by water, with 3 further water molecules", "context": "The cluster is a free molecule that stands for one site of SiGe, with no lattice to hold it. The etchant is met in rinses and every aqueous bath. Clusters and etchants are crossed systematically, so this needn't be a workable etch, and one step's rate isn't a film's etch rate.", "cluster_smiles": "F[Si:1](F)(F)[Ge:2]([SiH3])([SiH3])[SiH3]", "etchant_smiles": "[OH2:3]", "numbered_atoms": "1 is the centre, 2 leaves it, and 3 or an atom like it attacks. Protons on N, O, S and halogens are free to move, so the names are of the starting forms.", "total_charge": 0, "method": {"search": "A learned potential (OrbMol-v2), with a correction for the solvent that we fitted to DFT, searched at random for the complexes, intermediates and saddles, with protons passing directly or by way of the other molecules. It kept only paths on which the named etchant breaks the named bond, though a water may bind the centre too, and which leave the cluster's other bonds whole. So an attack by another of the molecules, on another bond or on a capping group may be faster. Most of that search ran on a quicker network that we taught to copy the potential, which then refined the lowest. All structures are closed shells, so no path by way of radicals, or of the solid's own electrons and holes, was searched.", "structures_and_vibrations": "B3LYP-D4 in PySCF, in a C-PCM continuum of water with SMD's radii (but at least 2 Å for metals), then converged the lowest candidates, followed each saddle downhill to both its ends by relaxations in short steps, and gave the vibrations, by differences of its forces. Its basis is def2-SVP on H to F, and def2-TZVP on heavier atoms without the main groups' f functions, with diffuse functions on N, chalcogens and halogens. Every structure, vibration and energy here is from DFT or beyond. ", "energies": "Final energies are single points by PySCF, in the def2-TZVPD basis with density fitting, in SMD's continuum of water at 25 °C, with SMD18's radii for Br and I and at least 2 Å for each metal. Elements past Kr have def2's scalar-relativistic core potentials, and there is no other relativity, no spin–orbit coupling and no counterpoise correction. The second continuum is C-PCM, with 1.2 times the van der Waals radii (1.32 Å for H, and at least 2.4 Å for metals) and no surface tensions. The values in a vacuum are on the same structures. There most ions with two or more negative charges don't bind their last electrons, which only the basis holds in. CCSD(T) is a composite estimate of its basis limit in a vacuum, with ωB97M-V's solvation energy added: Hartree–Fock in quadruple zeta, MP2's correlation extrapolated from triple and quadruple zeta (both by PySCF), and Psi4's DLPNO-CCSD(T) less its local MP2 in triple zeta, with its normal cut-offs, but for a tight one on pairs and looser ones on triples. The bases are jun-cc-pV(n+d)Z for H, B to F and Al to Cl, cc-pwCVnZ for the d block, and aug-cc-pwCVnZ less its highest diffuse shell for the heavier p block, with core potentials from Cu on. The d block's outer cores and the heavier p block's d shells are correlated, and other cores are frozen. On 14 small reactions of ours, the local approximation was 0.014 eV (0.6% of their mean size) from canonical CCSD(T) on average, and at most 0.04 eV (3%), and bound every complex a little too weakly.", "charges_and_bond_orders": "Charges, Wiberg's bond orders (both in intrinsic atomic orbitals) and frontier levels are ωB97M-V's in SMD. Atoms are numbered by their lines in that point's own structure, and angles are in degrees.", "free_energies": "A free energy adds to each method's energy the zero-point and thermal terms of a rigid rotor and harmonic oscillator, with Grimme's free-rotor entropy for soft modes, at 1 mol/L. Each state is the lowest arrangement that was found for it, with no symmetry number or entropy of conformers, so values are for one bond. Changes of conformer and of hydrogen bonds, the moves of protons away from an intermediate's centre or within the reactants' and products' complexes, and a metal's uptake of water are all taken to be fast.", "barriers_and_rates": "The barrier is the largest rise in free energy along the path, from the separate reactants, their complex, or any intermediate that is reached before that rise's top. B3LYP-D4, with estimated thermal terms, judges which minima off the path are so reached. But where such a minimum seemed deep enough to raise the barrier, and its way in lay within about 30 kJ/mol of that top, ωB97M-V at 25 °C settles it for all methods. Every method's barrier is along the path that is lowest by ωB97M-V, which needn't be its own lowest. Rates are Eyring's, with no tunnelling or recrossing. The continuum is that of pure water at 25 °C at every temperature, which is a rough stand-in for a hot or concentrated bath, and its own entropy is counted in the energy. Bringing molecules together costs a gas's entropy here, so a barrier from the separate reactants probably grows too fast with temperature, by roughly 15 kJ/mol in 100 K, and these rates give no reliable activation energy."}, "known_errors": "These calculations missed their check against measurements, in every method. On 31 measured rates of molecules in water, ωB97M-V's barriers are 13 kJ/mol (17%) off on average, which is over a hundredfold in rate. It orders 49 of 53 clearly different pairs of molecules' rates rightly, but its differences are about as far off as the measured ones are large. Against 19 etch rates of Si, Ge and their compounds, each taken as one site's barrier, it's 27 kJ/mol (30%) off, and orders only 16 of 21 clear pairs rightly, so it doesn't predict selectivities. Its 22 activation energies are 30 kJ/mol (51%) too low on average. No molecule tested an oxidation, fluoride's attack on Si, or any bond of Si or Ge but Si–O, and nothing tested HfO₂, ZrO₂, a low-k film or any III–V compound but AlN. For bonds of Ge, ωB97M-V rightly makes SiGe slower than Si in TMAH, but with a barrier 40 kJ/mol (46%) too high. That of Ge in H₂O₂ is 57 (83%) too high, which wrongly makes it slower than Si there, though it really etches far faster. In our own tests, three new searches in place of the one, with an earlier and less thorough way of following them up, moved 102 barriers by 4 kJ/mol (6%) on average, 13 of them by over 10, and by at most 26. Converging and vibrating the structures again in a triple-zeta basis on every atom moved 21 smaller cases' barriers by 1.2 kJ/mol (1.4%) on average, and by at most 4. The forces leave out the grid's response. Adding it, on a finer grid, moved 34 structures' free energies by 0.3 kJ/mol on average (0.4% of a typical barrier), and by at most 3.", "separate_reactants": {"about": "The zero of every level is the cluster alone at 1 mol/L, and the etchant together with its waters at 13.8 mol/L, which is pure water's 55.3 shared among such clusters, each in the continuum.", "cluster": {"centre": "Si2", "centre's_charge": 1.73, "centre's_neighbours": [{"atoms": "Si2–Ge5", "group": "Ge(Si)(Si)(Si), which leaves", "length_ang": 2.363, "bond_order": 0.93, "charge": -0.39}, {"atoms": "Si2–F1", "group": "F", "length_ang": 1.606, "bond_order": 0.65, "charge": -0.57, "hydrogen_bonds_accepted": 0, "angle_from_the_leaving_atom": 114}, {"atoms": "Si2–F3", "group": "F", "length_ang": 1.607, "bond_order": 0.65, "charge": -0.57, "hydrogen_bonds_accepted": 0, "angle_from_the_leaving_atom": 114}, {"atoms": "Si2–F4", "group": "F", "length_ang": 1.606, "bond_order": 0.65, "charge": -0.57, "hydrogen_bonds_accepted": 0, "angle_from_the_leaving_atom": 114}], "highest_filled_eV": -9.93, "lowest_empty_eV": 0.764}, "etchant_with_its_waters": {"molecules": "4 H₂O", "highest_filled_eV": -11.552}}, "mechanism": "associative: the centre takes a new group, and the bond breaks afterwards", "lowest_path_found": [{"point": "the reactants' complex", "molecules": "GeSi₄H₉F₃ + 4 H₂O", "free_energy_at_25_C_kJ_per_mol": {"ωB97M-V": 19.4, "PBE0-D3(BJ)": 23.7, "r²SCAN-D4": 19.1, "LC-ωPBE-D3(BJ)": 22.0, "ωB97M-V in C-PCM": 23.5}, "energy_without_thermal_terms_by_ωB97M-V_kJ_per_mol": -27.7, "centre": "Si2", "centre's_charge": 1.71, "centre's_neighbours": [{"atoms": "Si2–Ge5", "group": "Ge(Si)(Si)(Si), which leaves", "length_ang": 2.366, "bond_order": 0.92, "charge": -0.36}, {"atoms": "Si2–F1", "group": "F", "length_ang": 1.607, "bond_order": 0.64, "charge": -0.57, "hydrogen_bonds_accepted": 0, "angle_from_the_leaving_atom": 117}, {"atoms": "Si2–F3", "group": "F", "length_ang": 1.622, "bond_order": 0.62, "charge": -0.59, "hydrogen_bonds_accepted": 0, "angle_from_the_leaving_atom": 107}, {"atoms": "Si2–F4", "group": "F", "length_ang": 1.606, "bond_order": 0.65, "charge": -0.57, "hydrogen_bonds_accepted": 0, "angle_from_the_leaving_atom": 119}], "imaginary_modes_counted_as_real_per_cm": ["12i"]}, {"point": "saddle 1", "what": "Between the two ends of its descents, Si2–O11 forms and H28 moves from O11 to O12.", "unstable_mode_per_cm": "200i", "that_mode_mostly_changes": ["Si2–O11"], "free_energy_at_25_C_kJ_per_mol": {"ωB97M-V": 52.0, "PBE0-D3(BJ)": 56.4, "r²SCAN-D4": 50.2, "LC-ωPBE-D3(BJ)": 55.5, "ωB97M-V in C-PCM": 53.6}, "energy_without_thermal_terms_by_ωB97M-V_kJ_per_mol": 8.9, "centre": "Si2", "centre's_charge": 1.73, "centre's_neighbours": [{"atoms": "Si2–Ge5", "group": "Ge(Si)(Si)(Si), which leaves", "length_ang": 2.388, "bond_order": 0.88, "charge": -0.38}, {"atoms": "Si2–F1", "group": "F", "length_ang": 1.624, "bond_order": 0.61, "charge": -0.56, "hydrogen_bonds_accepted": 1, "angle_from_the_leaving_atom": 101}, {"atoms": "Si2–F3", "group": "F", "length_ang": 1.614, "bond_order": 0.63, "charge": -0.57, "hydrogen_bonds_accepted": 0, "angle_from_the_leaving_atom": 102}, {"atoms": "Si2–F4", "group": "F", "length_ang": 1.615, "bond_order": 0.63, "charge": -0.57, "hydrogen_bonds_accepted": 0, "angle_from_the_leaving_atom": 103}, {"atoms": "Si2–O11", "group": "OH₂", "length_ang": 2.281, "bond_order": 0.24, "charge": -0.74, "hydrogen_bonds_accepted": 0, "angle_from_the_leaving_atom": 177}]}, {"point": "intermediate 1", "what": "an adduct", "molecules": "GeSi₄H₁₀OF₃⁻ + H₃O⁺ + 2 H₂O", "free_energy_at_25_C_kJ_per_mol": {"ωB97M-V": 9.1, "PBE0-D3(BJ)": 6.6, "r²SCAN-D4": 1.3, "LC-ωPBE-D3(BJ)": 4.6, "ωB97M-V in C-PCM": 24.1}, "energy_without_thermal_terms_by_ωB97M-V_kJ_per_mol": -47.9, "centre": "Si2", "centre's_charge": 1.72, "centre's_neighbours": [{"atoms": "Si2–Ge5", "group": "Ge(Si)(Si)(Si), which leaves", "length_ang": 2.395, "bond_order": 0.84, "charge": -0.39}, {"atoms": "Si2–F1", "group": "F", "length_ang": 1.644, "bond_order": 0.6, "charge": -0.6, "hydrogen_bonds_accepted": 0, "angle_from_the_leaving_atom": 121}, {"atoms": "Si2–F3", "group": "F", "length_ang": 1.738, "bond_order": 0.46, "charge": -0.62, "hydrogen_bonds_accepted": 1, "angle_from_the_leaving_atom": 91}, {"atoms": "Si2–F4", "group": "F", "length_ang": 1.718, "bond_order": 0.49, "charge": -0.65, "hydrogen_bonds_accepted": 0, "angle_from_the_leaving_atom": 91}, {"atoms": "Si2–O11", "group": "OH", "length_ang": 1.694, "bond_order": 0.67, "charge": -0.85, "hydrogen_bonds_accepted": 1, "angle_from_the_leaving_atom": 123}]}, {"point": "saddle 2", "what": "Between the two ends of its descents, Si2–Ge5 breaks.", "unstable_mode_per_cm": "76i", "that_mode_mostly_changes": ["Si2–Ge5"], "free_energy_at_25_C_kJ_per_mol": {"ωB97M-V": 54.5, "PBE0-D3(BJ)": 53.7, "r²SCAN-D4": 44.5, "LC-ωPBE-D3(BJ)": 71.3, "ωB97M-V in C-PCM": 77.0}, "energy_without_thermal_terms_by_ωB97M-V_kJ_per_mol": 2.3, "centre": "Si2", "centre's_charge": 2.02, "centre's_neighbours": [{"atoms": "Si2–Ge5", "group": "Ge(Si)(Si)(Si), which leaves", "length_ang": 3.104, "bond_order": 0.24, "charge": -0.58}, {"atoms": "Si2–F1", "group": "F", "length_ang": 1.605, "bond_order": 0.62, "charge": -0.57, "hydrogen_bonds_accepted": 0, "angle_from_the_leaving_atom": 80}, {"atoms": "Si2–F3", "group": "F", "length_ang": 1.602, "bond_order": 0.63, "charge": -0.57, "hydrogen_bonds_accepted": 0, "angle_from_the_leaving_atom": 75}, {"atoms": "Si2–F4", "group": "F", "length_ang": 1.621, "bond_order": 0.6, "charge": -0.6, "hydrogen_bonds_accepted": 0, "angle_from_the_leaving_atom": 172}, {"atoms": "Si2–O12", "group": "OH", "length_ang": 1.603, "bond_order": 0.83, "charge": -0.91, "hydrogen_bonds_accepted": 0, "angle_from_the_leaving_atom": 88}]}, {"point": "intermediate 2", "what": "an intermediate with the bond broken and a new group on the centre", "molecules": "SiHOF₃ + GeSi₃H₉⁻ + H₃O⁺ + 2 H₂O", "free_energy_at_25_C_kJ_per_mol": {"ωB97M-V": 41.1, "PBE0-D3(BJ)": 34.8, "r²SCAN-D4": 23.6, "LC-ωPBE-D3(BJ)": 57.0, "ωB97M-V in C-PCM": 58.6}, "energy_without_thermal_terms_by_ωB97M-V_kJ_per_mol": -7.4, "centre": "Si2", "centre's_charge": 2.13, "centre's_neighbours": [{"atoms": "Si2–Ge5", "group": "Ge(Si)(Si)(Si), which leaves", "length_ang": 4.36, "bond_order": 0, "charge": -0.58}, {"atoms": "Si2–F1", "group": "F", "length_ang": 1.587, "bond_order": 0.66, "charge": -0.57, "hydrogen_bonds_accepted": 0, "angle_from_the_leaving_atom": 79}, {"atoms": "Si2–F3", "group": "F", "length_ang": 1.586, "bond_order": 0.66, "charge": -0.57, "hydrogen_bonds_accepted": 0, "angle_from_the_leaving_atom": 64}, {"atoms": "Si2–F4", "group": "F", "length_ang": 1.59, "bond_order": 0.66, "charge": -0.57, "hydrogen_bonds_accepted": 0, "angle_from_the_leaving_atom": 170}, {"atoms": "Si2–O10", "group": "OH", "length_ang": 1.586, "bond_order": 0.84, "charge": -0.92, "hydrogen_bonds_accepted": 1, "angle_from_the_leaving_atom": 72}], "imaginary_modes_counted_as_real_per_cm": ["7i"]}, {"point": "saddle 3", "what": "Between the two ends of its descents, H26 moves from O11 to Ge5.", "unstable_mode_per_cm": "765i", "that_mode_mostly_changes": ["O11–H26", "Ge5–H26"], "free_energy_at_25_C_kJ_per_mol": {"ωB97M-V": 35.7, "PBE0-D3(BJ)": 27.9, "r²SCAN-D4": 13.0, "LC-ωPBE-D3(BJ)": 46.4, "ωB97M-V in C-PCM": 46.3}, "energy_without_thermal_terms_by_ωB97M-V_kJ_per_mol": -1.1, "note": "By ωB97M-V, with the thermal terms, it lies under a neighbouring minimum, and so is no barrier from that side.", "centre": "Si2", "centre's_charge": 2.13, "centre's_neighbours": [{"atoms": "Si2–Ge5", "group": "Ge(Si)(Si)(Si), which leaves", "length_ang": 4.891, "bond_order": 0, "charge": -0.48}, {"atoms": "Si2–F1", "group": "F", "length_ang": 1.588, "bond_order": 0.65, "charge": -0.57, "hydrogen_bonds_accepted": 0, "angle_from_the_leaving_atom": 73}, {"atoms": "Si2–F3", "group": "F", "length_ang": 1.59, "bond_order": 0.66, "charge": -0.57, "hydrogen_bonds_accepted": 0, "angle_from_the_leaving_atom": 158}, {"atoms": "Si2–F4", "group": "F", "length_ang": 1.588, "bond_order": 0.66, "charge": -0.57, "hydrogen_bonds_accepted": 0, "angle_from_the_leaving_atom": 95}, {"atoms": "Si2–O10", "group": "OH", "length_ang": 1.58, "bond_order": 0.85, "charge": -0.93, "hydrogen_bonds_accepted": 1, "angle_from_the_leaving_atom": 51}], "other_changing_bonds": [{"atoms": "Ge5–H26", "length_ang": 1.905, "bond_order": 0.46}, {"atoms": "O11–H26", "length_ang": 1.199, "bond_order": 0.44}], "other_imaginary_modes_counted_as_real_per_cm": ["15i", "12i"]}, {"point": "the products' complex", "molecules": "SiH₂O₂F₃⁻ + GeSi₃H₁₀ + H₃O⁺ + H₂O", "free_energy_at_25_C_kJ_per_mol": {"ωB97M-V": -60.5, "PBE0-D3(BJ)": -48.2, "r²SCAN-D4": -66.3, "LC-ωPBE-D3(BJ)": -59.9, "ωB97M-V in C-PCM": -37.9}, "energy_without_thermal_terms_by_ωB97M-V_kJ_per_mol": -113.8, "centre": "Si2", "centre's_charge": 2.01, "centre's_neighbours": [{"atoms": "Si2–Ge5", "group": "GeH(Si)(Si)(Si), which leaves", "length_ang": 4.466, "bond_order": 0, "charge": -0.13}, {"atoms": "Si2–F1", "group": "F", "length_ang": 1.638, "bond_order": 0.59, "charge": -0.6, "hydrogen_bonds_accepted": 0}, {"atoms": "Si2–F3", "group": "F", "length_ang": 1.705, "bond_order": 0.48, "charge": -0.62, "hydrogen_bonds_accepted": 1}, {"atoms": "Si2–F4", "group": "F", "length_ang": 1.706, "bond_order": 0.51, "charge": -0.65, "hydrogen_bonds_accepted": 0}, {"atoms": "Si2–O10", "group": "OH", "length_ang": 1.66, "bond_order": 0.72, "charge": -0.92, "hydrogen_bonds_accepted": 0}, {"atoms": "Si2–O11", "group": "OH", "length_ang": 1.691, "bond_order": 0.64, "charge": -0.84, "hydrogen_bonds_accepted": 1}]}], "barrier": {"at_25_C_kJ_per_mol": {"ωB97M-V": 54.5, "PBE0-D3(BJ)": 56.4, "r²SCAN-D4": 50.2, "LC-ωPBE-D3(BJ)": 71.3, "ωB97M-V in C-PCM": 77.0}, "range_over_the_methods_kJ_per_mol": 26.8, "that_range_as_percent_of_ωB97M-V's_barrier": 49, "by_ωB97M-V_it_runs": "from the separate reactants to saddle 2", "its_parts_by_ωB97M-V_kJ_per_mol": {"energy_in_a_vacuum": 108.3, "the_continuum": -106.0, "zero_point_energy": 4.6, "thermal_enthalpy": -2.3, "minus_T_times_entropy": 49.9}, "the_same_rise_by_the_structures'_B3LYP-D4_kJ_per_mol": 74.4}, "rates": [{"celsius": 25, "barrier_by_ωB97M-V_kJ_per_mol": 54.5, "log10_of_the_rate_per_second_in_pure_water": {"ωB97M-V": 3.3, "PBE0-D3(BJ)": 2.9, "r²SCAN-D4": 4.0, "LC-ωPBE-D3(BJ)": 0.3, "ωB97M-V in C-PCM": -0.7}}, {"celsius": 80, "barrier_by_ωB97M-V_kJ_per_mol": 63.9, "log10_of_the_rate_per_second_in_pure_water": {"ωB97M-V": 3.4, "PBE0-D3(BJ)": 3.4, "r²SCAN-D4": 4.3, "LC-ωPBE-D3(BJ)": 0.9, "ωB97M-V in C-PCM": 0.1}}, {"celsius": 160, "barrier_by_ωB97M-V_kJ_per_mol": 77.7, "log10_of_the_rate_per_second_in_pure_water": {"ωB97M-V": 3.6, "PBE0-D3(BJ)": 3.7, "r²SCAN-D4": 4.6, "LC-ωPBE-D3(BJ)": 1.6, "ωB97M-V in C-PCM": 0.9}}], "other_minima": [{"point": "intermediate 3", "what": "an adduct", "molecules": "GeSi₄H₁₁OF₃ + 3 H₂O", "free_energy_at_25_C_kJ_per_mol": {"ωB97M-V": 13.0, "PBE0-D3(BJ)": 11.5, "r²SCAN-D4": 5.3, "LC-ωPBE-D3(BJ)": 9.2, "ωB97M-V in C-PCM": 21.9}, "energy_without_thermal_terms_by_ωB97M-V_kJ_per_mol": -40.2, "centre": "Si2", "centre's_charge": 1.73, "centre's_neighbours": [{"atoms": "Si2–Ge5", "group": "Ge(Si)(Si)(Si), which leaves", "length_ang": 2.387, "bond_order": 0.85, "charge": -0.39}, {"atoms": "Si2–F1", "group": "F", "length_ang": 1.702, "bond_order": 0.5, "charge": -0.64, "hydrogen_bonds_accepted": 0, "angle_from_the_leaving_atom": 93}, {"atoms": "Si2–F3", "group": "F", "length_ang": 1.703, "bond_order": 0.5, "charge": -0.65, "hydrogen_bonds_accepted": 0, "angle_from_the_leaving_atom": 92}, {"atoms": "Si2–F4", "group": "F", "length_ang": 1.641, "bond_order": 0.61, "charge": -0.59, "hydrogen_bonds_accepted": 0, "angle_from_the_leaving_atom": 125}, {"atoms": "Si2–O9", "group": "OH₂", "length_ang": 1.742, "bond_order": 0.56, "charge": -0.72, "hydrogen_bonds_accepted": 0, "angle_from_the_leaving_atom": 120}]}], "net_reaction": {"about": "That bond's reaction with the neutral reagent, between separate molecules in the continuum with no explicit water, each at 1 mol/L but for water, which is pure. Against eight measured equilibria, ωB97M-V's net reactions are 28 kJ/mol (109%) too favourable for the four in which HF replaces a borate's OH, and 6 (47%) off on average for the rest.", "smiles": "F[Si](F)(F)[Ge]([SiH3])([SiH3])[SiH3] + O >> O[Si](F)(F)F + [SiH3][GeH]([SiH3])[SiH3]", "free_energy_at_25_C_kJ_per_mol": {"ωB97M-V": -92.7, "PBE0-D3(BJ)": -80.1, "r²SCAN-D4": -94.8, "LC-ωPBE-D3(BJ)": -82.8, "CCSD(T)": -95.1, "ωB97M-V in C-PCM": -98.0}, "energy_without_thermal_terms_by_ωB97M-V_kJ_per_mol": -69.5}, "other_saddles_or_held_points": {"about": "These are the structures' own B3LYP-D4 energies, with no thermal terms, above the reactants' complex. None is on the paths above.", "list": [{"between": ["intermediate 3", "intermediate 1"], "is_a_saddle": true, "energy_kJ_per_mol": -6.3, "changing_bonds_ang": ["O–H 1.20", "O–H 1.22"]}, {"between": ["the reactants' complex", "intermediate 3"], "is_a_saddle": true, "energy_kJ_per_mol": 4.7, "changing_bonds_ang": ["Si–O 2.17"]}, {"between": ["the products' complex", "an intermediate with the bond broken and a new group on the centre"], "is_a_saddle": true, "energy_kJ_per_mol": 40.1, "changing_bonds_ang": ["Ge–H 1.86", "O–H 1.24"]}, {"between": ["the reactants' complex", "an adduct"], "is_a_saddle": true, "energy_kJ_per_mol": 43.8, "changing_bonds_ang": ["Si–O 2.81", "Si–O 2.00"]}, {"between": ["intermediate 3", "intermediate 2"], "is_a_saddle": true, "energy_kJ_per_mol": 55.0, "changing_bonds_ang": ["Si–Ge 3.24"]}, {"between": ["an intermediate with the bond broken and a new group on the centre", "an adduct"], "is_a_saddle": true, "energy_kJ_per_mol": 70.4, "changing_bonds_ang": ["Si–Ge 3.62", "O–H 1.12", "O–H 1.31"]}, {"between": ["an intermediate with the bond broken and a new group on the centre", "an adduct"], "is_a_saddle": true, "energy_kJ_per_mol": 72.4, "changing_bonds_ang": ["Si–Ge 3.64", "O–H 1.10", "O–H 1.09", "O–H 1.34", "O–H 1.37"]}, {"between": ["an intermediate with the bond broken and a new group on the centre", "an intermediate with the bond broken and a new group on the centre"], "is_a_saddle": true, "energy_kJ_per_mol": 99.4, "changing_bonds_ang": ["O–H 3.78"]}]}, "starts_in_the_search": 8041, "series": ["SiF₃ bound to a larger piece of Si or SiGe, in which what changes is the group that leaves", "SiF₃–Ge(SiH₃)₃ with each etchant"], "structures_ang": {"the separate cluster": ["F 2.058 0.476 2.458", "Si 2.004 -0.116 0.966", "F 2.585 -1.608 1.106", "F 3.147 0.687 0.173", "Ge -0.124 0.006 -0.054", "Si -0.904 2.239 0.319", "Si -1.477 -1.647 1.029", "Si 0.245 -0.470 -2.372", "H -2.232 2.390 -0.324", "H 0.051 3.207 -0.275", "H -1.024 2.487 1.777", "H -1.563 -1.350 2.480", "H -2.834 -1.613 0.431", "H -0.876 -2.989 0.828", "H -1.061 -0.440 -3.075", "H 0.857 -1.814 -2.514", "H 1.148 0.554 -2.952"], "the reactants' complex": ["F 0.323 -2.094 1.414", "Si 0.742 -1.545 -0.037", "F 1.483 -2.844 -0.664", "F 1.981 -0.544 0.165", "Ge -1.004 -0.940 -1.515", "Si -3.044 -1.378 -0.346", "Si -0.789 1.365 -2.110", "Si -0.752 -2.372 -3.418", "O -0.237 0.657 1.275", "O 1.196 0.214 3.589", "O 1.261 2.869 0.798", "O 3.061 2.018 2.685", "H -4.193 -1.131 -1.252", "H -3.075 -2.791 0.111", "H -3.145 -0.479 0.832", "H -1.554 2.214 -1.164", "H -1.330 1.554 -3.480", "H 0.639 1.766 -2.092", "H 0.575 -2.149 -4.047", "H -1.815 -2.065 -4.409", "H -0.863 -3.795 -3.009", "H -1.170 0.892 1.387", "H 0.232 1.501 1.045", "H 0.610 0.288 2.797", "H 1.499 -0.706 3.593", "H 1.978 2.644 1.442", "H 1.683 2.839 -0.074", "H 2.457 1.352 3.098", "H 3.251 2.661 3.385"], "saddle 1": ["F 0.492 -0.735 0.054", "Si -1.017 -0.141 -0.036", "F -2.026 -0.819 -1.098", "F -1.681 0.252 1.382", "Ge -0.604 1.990 -1.031", "Si -2.679 3.125 -1.364", "Si 0.487 1.656 -3.131", "Si 0.807 3.260 0.421", "O 1.858 -3.271 -0.367", "O 2.186 -3.922 2.283", "O -1.326 -2.224 0.843", "O 0.030 -2.484 3.132", "H -3.383 3.307 -0.068", "H -3.555 2.341 -2.274", "H -2.445 4.463 -1.969", "H -0.375 0.856 -4.040", "H 0.775 2.962 -3.780", "H 1.770 0.931 -2.935", "H 1.109 4.586 -0.178", "H 0.141 3.472 1.732", "H 2.088 2.541 0.650", "H 2.668 -3.098 -0.872", "H 1.397 -2.415 -0.336", "H 3.042 -3.589 2.594", "H 2.160 -3.706 1.318", "H -2.258 -2.415 1.029", "H 0.856 -2.977 2.887", "H -0.850 -2.330 1.716", "H 0.334 -1.615 3.435"], "intermediate 1": ["F 0.807 -3.527 -0.190", "Si 0.070 -2.057 -0.205", "F 1.395 -1.441 -1.146", "F -1.249 -2.703 0.685", "Ge 0.493 -0.428 1.499", "Si -0.721 1.561 0.962", "Si -0.280 -1.193 3.625", "Si 2.805 0.158 1.612", "O -2.656 1.936 -2.464", "O 1.584 0.968 -2.378", "O -0.939 -1.772 -1.536", "O -0.777 0.274 -3.086", "H -0.742 2.509 2.108", "H -2.130 1.237 0.608", "H -0.105 2.256 -0.199", "H 0.144 -0.274 4.716", "H -1.765 -1.277 3.648", "H 0.263 -2.544 3.930", "H 3.218 0.899 0.391", "H 3.088 1.022 2.790", "H 3.655 -1.058 1.724", "H -3.024 1.727 -1.589", "H -2.324 2.845 -2.380", "H 1.698 0.157 -1.835", "H 1.584 1.700 -1.741", "H -0.873 -0.553 -2.490", "H -1.862 -2.031 -1.390", "H 0.143 0.666 -2.849", "H -1.501 0.943 -2.820"], "saddle 2": ["F -0.036 3.045 -0.665", "Si 0.421 2.153 -1.918", "F 2.000 1.886 -1.953", "F 0.354 3.304 -3.058", "Ge 0.946 0.130 0.376", "Si 2.842 0.932 1.628", "Si 2.032 -1.788 -0.596", "Si -0.092 -1.079 2.187", "O -3.262 -0.569 -0.053", "O -2.391 1.624 0.790", "O -1.528 -1.349 -1.768", "O -0.595 1.086 -2.552", "H 3.548 -0.064 2.495", "H 2.466 2.050 2.548", "H 3.901 1.498 0.736", "H 1.024 -2.701 -1.233", "H 2.967 -1.418 -1.702", "H 2.818 -2.672 0.319", "H -0.712 -0.166 3.196", "H -1.207 -1.958 1.715", "H 0.813 -1.977 2.970", "H -2.569 -0.932 -0.720", "H -2.900 0.345 0.334", "H -3.325 -1.206 0.683", "H -2.490 1.720 1.752", "H -1.923 -1.771 -2.549", "H -0.851 -1.972 -1.446", "H -0.823 0.215 -2.149", "H -1.427 1.634 0.630"], "intermediate 2": ["F 2.432 -1.822 1.425", "Si 1.207 -2.816 1.251", "F 1.135 -3.239 -0.276", "F 1.600 -4.137 2.045", "Ge 0.071 0.348 -1.525", "Si 2.246 -0.286 -2.337", "Si 0.809 1.915 0.151", "Si -0.421 1.985 -3.222", "O -0.584 -0.229 3.211", "O -0.175 -2.203 1.731", "O -2.084 -1.269 0.121", "O -2.728 0.699 1.695", "H 3.063 -0.988 -1.304", "H 3.103 0.842 -2.820", "H 2.161 -1.234 -3.490", "H 1.409 1.228 1.338", "H -0.343 2.698 0.700", "H 1.820 2.940 -0.259", "H -1.637 2.788 -2.886", "H -0.720 1.354 -4.545", "H 0.652 2.990 -3.502", "H -1.347 0.205 2.762", "H 0.148 0.406 3.144", "H -0.286 -1.388 2.386", "H -2.590 1.566 1.278", "H -1.436 -0.796 -0.566", "H -1.453 -1.776 0.709", "H -2.431 -0.508 0.705", "H -3.619 0.730 2.081"], "saddle 3": ["F -0.323 -3.831 -0.798", "Si -0.120 -3.615 0.762", "F -0.788 -4.883 1.451", "F 1.437 -3.725 1.056", "Ge 0.128 0.807 -1.313", "Si 2.075 -0.564 -0.988", "Si 0.889 2.792 -0.192", "Si 0.374 1.436 -3.617", "O 0.107 -0.365 2.632", "O -0.763 -2.255 1.244", "O -2.359 -0.363 0.109", "O -2.095 1.265 2.218", "H 2.361 -0.745 0.467", "H 3.335 -0.039 -1.594", "H 1.896 -1.939 -1.542", "H 2.190 3.347 -0.675", "H 1.069 2.541 1.270", "H -0.095 3.911 -0.298", "H -0.616 2.479 -4.017", "H 0.149 0.279 -4.534", "H 1.718 1.985 -3.967", "H -0.611 0.306 2.542", "H 0.890 0.035 2.221", "H -0.337 -1.503 1.838", "H -1.953 2.196 1.981", "H -1.463 0.098 -0.541", "H -1.941 -1.187 0.466", "H -2.393 0.260 0.894", "H -2.760 1.277 2.926"], "the products' complex": ["F -1.727 3.774 -1.995", "Si -0.791 2.695 -1.193", "F -2.141 1.666 -1.036", "F 0.563 3.711 -1.412", "Ge 0.474 -0.830 1.240", "Si 0.624 -0.311 3.568", "Si 0.348 -3.191 0.892", "Si 2.367 0.067 0.088", "O -2.724 -0.978 -1.213", "O -0.692 2.798 0.461", "O -0.034 1.498 -2.115", "O -0.611 -0.911 -2.557", "H -0.557 -0.838 4.303", "H 1.849 -0.917 4.151", "H 0.685 1.161 3.772", "H 1.559 -3.864 1.429", "H -0.848 -3.763 1.565", "H 0.253 -3.484 -0.564", "H 3.608 -0.431 0.737", "H 2.374 1.551 0.140", "H 2.382 -0.364 -1.334", "H -2.614 -1.445 -0.368", "H 0.088 -1.487 -2.197", "H -0.819 -0.202 0.691", "H 0.042 3.345 0.776", "H -0.338 0.082 -2.379", "H 0.830 1.753 -2.474", "H -1.484 -1.061 -1.991", "H -2.667 -0.023 -0.987"], "intermediate 3": ["F -1.817 -0.518 -1.771", "Si -0.197 -1.024 -1.637", "F 1.465 -1.392 -1.609", "F -0.399 -2.016 -2.927", "Ge -0.463 -1.666 0.647", "Si 0.802 -3.619 1.182", "Si -2.761 -1.935 1.230", "Si 0.443 0.154 1.912", "O 0.258 0.610 -2.034", "O -1.161 2.657 -1.605", "O 0.905 3.688 -0.100", "O 2.412 1.711 -1.296", "H 2.257 -3.361 1.014", "H 0.424 -4.754 0.299", "H 0.564 -4.033 2.591", "H -3.484 -0.642 1.106", "H -2.909 -2.414 2.630", "H -3.418 -2.924 0.334", "H -0.266 1.419 1.584", "H 0.319 -0.081 3.375", "H 1.883 0.336 1.589", "H 1.197 0.969 -1.773", "H -0.414 1.390 -1.898", "H -0.519 3.130 -1.020", "H -1.940 2.486 -1.053", "H 0.779 3.557 0.854", "H 1.161 4.619 -0.198", "H 1.998 2.462 -0.806", "H 2.880 1.192 -0.623"]}, "run_times": ["search by a learned potential (OrbMol-v2) plus a model of solvation (29 atoms): 831 s on 32 vCPUs (AMD EPYC).", "convergence of saddles, with the descents to their ends, by B3LYP-D4 in C-PCM water, in PySCF, 11 runs (29 atoms): 578 to 2,918 s each on 16 vCPUs (AMD EPYC, Intel Xeon).", "relaxation of the lowest candidates by B3LYP-D4 in C-PCM water, in PySCF, 6 runs (29 atoms): 154 to 692 s each on 16 vCPUs (AMD EPYC).", "vibrations by B3LYP-D4 in C-PCM water, in PySCF, 8 runs (29 atoms): 697 to 1,063 s each on 32 vCPUs (AMD EPYC, Intel Xeon).", "def2-TZVPD single points in PySCF, in four functionals in SMD water, and in ωB97M-V also in C-PCM and a vacuum, 11 runs (29 atoms): 566 to 950 s each on 8 vCPUs (AMD EPYC, Intel Xeon).", "search by a learned potential (OrbMol-v2) plus a model of solvation, 3 runs (12 to 17 atoms): 23 to 287 s each on 16 vCPUs (AMD EPYC).", "relaxation of the lowest candidates by B3LYP-D4 in C-PCM water, in PySCF (17 atoms): 310 s on 8 vCPUs (AMD EPYC).", "vibrations by B3LYP-D4 in C-PCM water, in PySCF, 2 runs (14 to 17 atoms): 105 to 290 s each on 16 vCPUs (AMD EPYC).", "relaxation of the lowest candidates by B3LYP-D4 in C-PCM water, in PySCF, 4 runs (3 to 14 atoms): 16 to 133 s each on 4 vCPUs (AMD EPYC).", "vibrations by B3LYP-D4 in C-PCM water, in PySCF, 3 runs (3 to 12 atoms): 7 to 235 s each on 4 vCPUs (AMD EPYC, Intel Xeon).", "search by a learned potential (OrbMol-v2) plus a model of solvation, 2 runs (3 to 6 atoms): 10 to 93 s each on 4 vCPUs (AMD EPYC).", "def2-TZVPD single points in PySCF, in four functionals in SMD water, and in ωB97M-V also in C-PCM and a vacuum, 5 runs (3 to 17 atoms): 18 to 271 s each on 4 vCPUs (AMD EPYC)."]}